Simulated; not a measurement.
{"formula": "Ba3(PO4)2", "space_group": "R-3m", "property": "point defect", "of": {"defect": "N on O's site", "site": ["O", "18h", 0.1501, 0.8499, 0.5674]}, "method": {"name": "r²SCAN supercell at one k-point, searched from several starting structures in PBEsol, relaxed in VASP, given its energies by single points in our DFT code, corrected for its size, and set against HSE06's band edges", "program": "VASP 6.6.1 for the supercells' structures, with our DFT code for their energies, our DFT code for the band edges and the permittivity, and pydefect 0.10.1 for the correction", "known_error": "Twenty-four acceptors' levels were 0.26 eV from measured ones on average, and mostly too deep; formation energies were 0.5 eV off for Schottky and Frenkel pairs, nearly all in halides, and a like calculation of neutral oxygen vacancies was 0.8 eV off. All those tests but the oxygen vacancies' had VASP's energies for the supercells, and not our DFT code's. The cells weren't relaxed again in our DFT code, which would usually change the energies only slightly. A capture's relaxation and emission peak are more sensitive to that."}, "notes": ["Charges from +1 to −1 were calculated, in a supercell of 52 atoms whose images lie 9.6 Å apart. There, at one mean-value k-point, away from Γ, VASP relaxed twelve defect structures with PBEsol, and then, with r²SCAN, the best at each charge that the defect held. A relaxation stops, often at its first step in the second functional, once it is predicted to gain under 4 meV more in the first or 8 meV in the second, and that gain is counted. One that runs out of steps may have up to 50 meV left. The size correction (after Kumagai and Oba) uses a static permittivity of 9.8 to 15.7 by axis. Of two sites it is on the one that is lowest at a charge of −1, by 0.09 eV in PBEsol. Its other charges were started only there, and on another site its levels may differ.", "Each charge's spin was chosen at a k-point that splits degenerate levels, and in PBEsol unless another came close there, so a higher one may be the true one. Only the nearest neighbours are listed, so longer bonds may be left out. HSE06 often makes so wide a gap too narrow, by a few tenths of an eV or, in the widest, by over 2 eV, so levels may lie further from one edge or both than is given, and one just inside the true gap may be missed. The edges' error also passes into the formation energies of charged states, and of those with a shallow or localised carrier.", "The remaining notes are on the crystal's structure and ground state.", "The gap in r²SCAN is typically 20 to 30% too narrow, by our tests."], "caution": "Some of these results are doubtful; see the notes after them.", "structure": {"cell": {"a": 5.613, "c": 21.063}, "sites": [["Ba", "3a", 0, 0, 0], ["Ba", "6c", 0, 0, 0.2088], ["P", "6c", 0, 0, 0.4075], ["O", "6c", 0, 0, 0.3345], ["O", "18h", 0.1501, 0.8499, 0.5674]], "relaxed_in": "r²SCAN", "starting_structure": "a measured one from the Crystallography Open Database"}, "values": {"host_band_gap_eV": 7.0, "stable_charges": [1, 0, -1], "transition_levels": [{"charges": "+1/0", "above_valence_band_eV": 1.26, "below_conduction_band_eV": 5.74}, {"charges": "0/-1", "above_valence_band_eV": 2.79, "below_conduction_band_eV": 4.21}], "formation_energy_with_fermi_level_at_valence_band_top_eV": {"+1": null, "0": 2.0, "-1": 4.79}, "formation_energy_with_fermi_level_in_mid_gap_eV": 1.29, "growth_for_these_energies": {"favours_the_defect": "most", "chemical_potentials_from_elements_at_0_K_eV": {"N": -1.03, "O": -4.23}, "in_equilibrium_with": ["N₂ gas at 1000 K and 1 bar", "solid BaP₂N₄ from the Materials Project", "solid Ba₂PO₃N from OQMD"]}, "unpaired_electrons": {"+1": null, "0": 1, "-1": 0}, "capture_of_a_carrier": {"charge_before": 0, "captures": "electron", "zero_phonon_line_eV": 4.21, "relaxation_energy_eV": 1.19, "mean_phonon_energy_meV": 73, "huang_rhys_factor": 16.2, "classical_barrier_to_nonradiative_capture_eV": 1.93, "emission_peak_if_radiative_eV": 3.03, "emission_width_at_300_K_eV": 0.74}}, "ground_state": {"method": "r²SCAN", "program": "our DFT code", "energy_above_hull_meV_per_atom": 0, "magnetic_order": "none"}, "notes_on_the_results": {"notes": ["Aligned by the mean electrostatic potential, HSE06's valence-band top lies 0.82 eV below r²SCAN's, and its conduction-band bottom 0.28 eV above r²SCAN's, whose gap is 5.90 eV with the supercell's settings. Unless it is said below, a deep level stays put while those edges move, so its depth changes by that edge's shift.", "The formation energies and levels are from single points in our DFT code with r²SCAN, at the same k-point, on the structures that VASP relaxed: the perfect cell's and the defect's at charges of +1, 0 and −1. The elements' energies are our DFT code's too, as the chemical potentials are. The structures, the spins, the orbitals that decide which states count and the relaxation that follows a capture are VASP's. So are r²SCAN's own gap and band edges above, and the energy by which the perfect crystal traps a carrier, which therefore compares only roughly with the energies here.", "At a charge of −1, it has 1 P at 1.57 Å, where O had 1 P at 1.55 Å. At a charge of 0, with one unpaired electron and 74% of the atoms' spin on one N, it has 1 P at 1.63 Å, where O had 1 P at 1.55 Å. At a charge of +1, with two unpaired electrons and 71% of the atoms' spin on one N, it has 1 P at 1.68 Å, where O had 1 P at 1.55 Å.", "At a charge of 0 the defect can capture an electron from the conduction-band bottom, which frees 4.21 eV. The atoms then move, by 3.2 amu^½ Å in mass-weighted distance, and give 1.19 eV to phonons, so the emission peaks at 3.03 eV. Of that relaxation, 0.49 eV is the correction for the cell's size, mostly for the ions' polarisation beyond it. The motion and its forces are only those within the cell. By the forces that set off that motion, the phonons' mean energy is 73 meV, and so the Huang–Rhys factor is 16. That makes the band 0.70 eV wide at half its height in the cold, and 0.74 eV at 300 K. The two states' parabolas cross 1.9 eV up, which is the classical barrier to capture without light. Any error in HSE06's gap passes into these energies. Stiff modes rule the phonons' mean energy, so the Huang–Rhys factor is a lower bound. The electron is taken from its band's edge, though by this method it first traps itself in this crystal, by 0.43 eV, which would lower the zero-phonon line by as much. In our tests in GaN, this method's emission peaks were 0.15 to 0.9 eV too low.", "N₂ and O₂ are taken as no richer than at 1000 K and 1 bar, and all else is at 0 K. With the Fermi level less than 2.21 eV below the conduction-band bottom its energy is below zero, so it would form until it had pushed the Fermi level back.", "With two or more holes, this defect may have a lower structure than the search found, since the atoms around it can then bond or move in more ways than were tried. So the values that this is likeliest to change aren't given, and the others are for the structures that were found."]}, "run_times": {"this_property": ["Our DFT code, r²SCAN single point, 5 runs: from 9 s (13 atoms, 4×4×4 k-mesh) to 18 s (52 atoms, 1 k-point, spin-polarised) on 4 vCPUs, summing to 68 s.", "Our DFT code, HSE06 single point with band energies (13 atoms, 36 k-points, bands at 4 k-points): 43 s on 16 vCPUs (AMD EPYC).", "Our DFT code, r²SCAN single point with band energies (13 atoms, 108 k-points, bands at 4 k-points): 7 s on 4 vCPUs (AMD EPYC).", "Our DFT code, r²SCAN DFPT Γ-point phonons, permittivity and Born charges with their ground state (13 atoms, 4×4×4 k-mesh, further k-points of its own for the field's response): 19 s on 16 vCPUs (AMD EPYC).", "pydefect, finite-size charge corrections, 13 runs: 2 to 3 s each on 4 vCPUs (AMD EPYC), summing to 29 s.", "Its runs, timed or not, include those on the perfect crystal, and any on an element, but not those behind its hull of competing phases."]}}